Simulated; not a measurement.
{"material": "Pd(001) on Ga₂O₃(0001) (corundum structure)", "family": "metal films on oxides and halides", "design": {"metal": "Pd(001)", "substrate": "alpha-Ga2O3(0001)"}, "interface": "Pd(001) on Ga₂O₃(0001) (corundum structure)", "metal_structure": "fcc", "model": "A clean film on a clean face, at 0 K. It is strained to a common cell with at least six of its atoms to a layer, and never to a smaller one or a multiple of that, even where the two lattices match, so it usually meets the face at many different sites. The work of adhesion is the work to part them, or twice the metal's surface energy if that is less. The contact angle follows from it by the Young–Dupré equation.", "method": "r²SCAN+rVV10 with PAW at 450 eV, in the DFT code. The learned potential PET-MAD searched for the face's reconstruction and the film's placing, and DFT relaxed the lowest that it found, with the ceramic's lower half held and the film's outer layers rigid. There is no dipole correction. Each material's crystal and surface energy, and an insulator's band edges, were calculated once beforehand, and aren't among this design's timed runs.", "check_against_measurements": {"summary": "The work of adhesion was compared with published wetting, mostly read at second hand (Harding 1970, Ogino 1973, Li 1992, Gladkikh 2015, and others). Nearly all is of liquid drops, whose works were divided by 0.78, the median ratio of the liquids' measured tensions to the calculated surface energies. On 46 pairs, changes were 0.73 J/m² off, against 0.84 for predicting none, but changes of substrate alone were no better than predicting none, and Fe, Co and Ni on silica came out about 1 J/m² too low. So the least change is supported only for a change of metal. A single contact angle, fitted to all pairs, does better, at 0.60. Pairs that reacted in the laboratory were left out, though some are allowed here, such as Ti on MgO. The angle was not scored, and the height and the barrier are unchecked. Three pairs that were found later, on Y₂O₃ and BaTiO₃, were missed by 0.4 to 0.6 J/m², and leave those figures nearly as they are. Only 16 of the listed crystals were compared, so the rest are unchecked, as are films of Sb, Bi and compounds.", "properties": {"work of adhesion": {"bar": "missed, with an error in a change of 0.73 J/m² where at most 0.45 was allowed, and 73% of signs right where 80% were needed", "least_change_taken_as_resolved": "0.8 J/m²"}}, "failed": {"a work of adhesion's change between two substrates": "an error in a change of 0.68 J/m², against a bar of 0.45 and 0.60 for predicting no change"}}, "known_limit": "The work to part is the strained film's, while the metal's surface energy is the unstrained one. The contact angle, the cap on the work of adhesion and any interface energy therefore mix the two, and may be biased where the strain changes the film's area by over 5%, as it does in this cell. The size of that bias wasn't calculated.", "work_of_adhesion_J_per_m2": 1.49, "work_to_part_J_per_m2": 1.49, "work_to_part_before_sides_relax_J_per_m2": 1.88, "work_to_part_by_PET_MAD_J_per_m2": 0.98, "given_back_as_sides_relax_J_per_m2": {"film": 0.09, "ceramic": 0.3}, "contact_angle_degrees": 107, "metal_surface_energy_J_per_m2": 2.1, "ceramic_surface_energy_mean_of_both_faces_J_per_m2": 1.48, "first_layer_above_highest_ceramic_atom_angstrom": 1.96, "first_layer_to_nearest_ceramic_atom": {"Pd–Ga": {"least_angstrom": 2.38, "mean_angstrom": 2.72, "film_atoms": 15, "film_atoms_near_the_least": 8, "near_means_within_angstrom": 0.35}, "Pd–O": {"least_angstrom": 2.43, "mean_angstrom": 2.65, "film_atoms": 15, "film_atoms_near_the_least": 12, "near_means_within_angstrom": 0.35}}, "in_the_top_angstrom_of_a_cell_of_the_bare_face": "2 Ga and 3 O", "area_angstrom2": 107.2, "film_principal_strains": [-0.0099, -0.0473], "angle_as_laid_between_film_shortest_in_plane_bond_and_face_shortest_repeat_degrees": 12.2, "k_mesh": [3, 2, 1], "electron_barrier_with_HSE06_edges_eV": 2.17, "ceramic_HSE06_gap_on_its_mesh_eV": 4.76, "barrier_range_over_the_middle_atoms_eV": 0.3, "barrier_definition": "The bulk's HSE06 conduction edge, lined up on the electrostatic potential at the slab's middle atoms, less the slab's r²SCAN+rVV10 Fermi level. The range is the span of those atoms' line-ups. That span is between single sites of a thin, relaxed slab, and isn't the mean's error. In 173 test designs the innermost atoms alone moved the mean by at most about 0.25 eV.", "bulk_HSE06_and_r2SCAN_edges_seconds_on_16_CPUs": 32, "structure_relaxed_by_PET_MAD": {"cell_angstrom": [[0.0, 8.616, 0.0], [-12.436, 4.308, 0.0], [0.0, 0.0, 26.399]], "elements": ["Ga", "Ga", "Ga", "Ga", "Ga", "O", "O", "O", "O", "O", "O", "O", "O", "O", "O", "O", "O", "O", "O", "O", "Ga", "Ga", "Ga", "Ga", "Ga", "Ga", "Ga", "Ga", "Ga", "Ga", "O", "O", "O", "O", "O", "O", "O", "O", "O", "O", "O", "O", "O", "O", "O", "Ga", "Ga", "Ga", "Ga", "Ga", "Ga", "Ga", "Ga", "Ga", "Ga", "O", "O", "O", "O", "O", "O", "O", "O", "O", "O", "O", "O", "O", "O", "O", "Ga", "Ga", "Ga", "Ga", "Ga", "Ga", "Ga", "Ga", "Ga", "Ga", "O", "O", "O", "O", "O", "O", "O", "O", "O", "O", "O", "O", "O", "O", "O", "Ga", "Ga", "Ga", "Ga", "Ga", "Pd", "Pd", "Pd", "Pd", "Pd", "Pd", "Pd", "Pd", "Pd", "Pd", "Pd", "Pd", "Pd", "Pd", "Pd", "Pd", "Pd", "Pd", "Pd", "Pd", "Pd", "Pd", "Pd", "Pd", "Pd", "Pd", "Pd", "Pd", "Pd", "Pd", "Pd", "Pd", "Pd", "Pd", "Pd", "Pd", "Pd", "Pd", "Pd", "Pd", "Pd", "Pd", "Pd", "Pd", "Pd", "Pd", "Pd", "Pd", "Pd", "Pd", "Pd", "Pd", "Pd", "Pd", "Pd", "Pd", "Pd", "Pd", "Pd", "Pd"], "positions_angstrom": [[-7.464, 7.177, 5.5], [-9.951, 11.486, 5.5], [-0.002, 2.869, 5.5], [-2.49, 7.177, 5.5], [-4.977, 2.869, 5.5], [-3.426, 5.679, 5.609], [-5.914, 9.987, 5.609], [-8.401, 5.679, 5.609], [-10.888, 9.987, 5.609], [-0.939, 1.371, 5.609], [-5.697, 7.116, 5.609], [-8.185, 11.424, 5.609], [-10.672, 7.116, 5.609], [-0.723, 7.116, 5.609], [-3.21, 2.808, 5.609], [-5.806, 4.431, 5.609], [-8.293, 8.739, 5.609], [-10.78, 4.431, 5.609], [-0.831, 4.431, 5.609], [-3.319, 8.739, 5.609], [-7.464, 4.306, 6.5], [-9.951, 8.614, 6.5], [-0.002, 8.614, 6.5], [-2.489, 4.306, 6.5], [-4.976, 8.614, 6.5], [-4.976, 5.742, 6.855], [-7.463, 10.05, 6.855], [-9.951, 5.742, 6.855], [-0.002, 5.742, 6.855], [-2.489, 1.434, 6.855], [-4.027, 4.309, 7.846], [-6.514, 8.617, 7.846], [-9.001, 4.309, 7.846], [-11.489, 8.617, 7.846], [-1.54, 8.617, 7.846], [-9.182, 7.281, 7.846], [-11.67, 11.589, 7.846], [-1.72, 2.973, 7.846], [-4.208, 7.281, 7.846], [-6.695, 2.973, 7.846], [-6.692, 5.638, 7.846], [-9.179, 9.946, 7.846], [-11.666, 5.638, 7.846], [-1.717, 5.638, 7.846], [-4.205, 9.946, 7.846], [-7.462, 7.18, 8.686], [-9.949, 11.488, 8.686], [0.0, 2.872, 8.686], [-2.487, 7.18, 8.686], [-4.974, 2.872, 8.686], [-7.46, 4.313, 9.261], [-9.948, 8.61, 9.262], [-0.007, -0.002, 9.265], [-2.49, 4.306, 9.27], [-4.97, 8.619, 9.27], [-5.928, 7.192, 10.125], [-8.426, 11.478, 10.066], [-10.891, 7.171, 10.153], [-0.947, 7.178, 10.137], [-3.44, 2.868, 10.133], [-8.23, 8.502, 10.133], [-10.731, 4.196, 10.113], [-0.762, 4.187, 10.135], [-3.241, 8.527, 10.128], [-5.734, 4.22, 10.101], [-8.226, 5.868, 10.117], [-10.737, 10.136, 10.119], [-0.775, 1.543, 10.142], [-3.245, 5.856, 10.121], [-5.739, 10.162, 10.109], [-4.977, 5.758, 11.082], [-7.46, 10.07, 11.06], [-9.937, 5.725, 11.074], [0.002, 5.724, 11.082], [-2.504, 1.444, 11.105], [-7.461, 7.198, 11.455], [-9.929, 11.484, 11.418], [-0.014, 2.839, 11.464], [-2.482, 7.186, 11.452], [-4.99, 2.882, 11.441], [-6.519, 5.851, 12.388], [-9.004, 10.107, 12.298], [-11.501, 5.772, 12.387], [-1.521, 5.818, 12.384], [-4.078, 1.514, 12.411], [-4.288, 4.38, 12.365], [-6.759, 8.704, 12.408], [-9.212, 4.373, 12.29], [-11.731, 8.614, 12.434], [-1.758, 8.683, 12.392], [-4.137, 7.07, 12.336], [-6.658, 2.771, 12.294], [-9.098, 7.02, 12.446], [-11.561, 11.308, 12.381], [-1.691, 2.765, 12.389], [-7.452, 4.336, 12.768], [-9.93, 8.626, 12.743], [0.029, 8.54, 12.777], [-2.523, 4.349, 12.818], [-4.997, 8.595, 12.845], [-5.478, 13.012, 14.791], [-4.611, 10.46, 14.74], [-3.878, 7.827, 14.946], [-3.035, 13.916, 15.039], [-8.863, 14.856, 14.689], [-8.036, 12.189, 14.996], [-7.157, 9.603, 14.73], [-6.356, 15.566, 14.818], [-12.107, 16.65, 14.759], [-11.334, 14.038, 14.766], [-10.522, 11.35, 14.819], [-9.626, 17.426, 15.105], [-2.117, 11.335, 14.781], [-13.87, 13.049, 14.808], [-13.043, 19.129, 14.763], [-4.726, 14.762, 16.951], [-3.827, 12.158, 16.9], [-3.019, 9.613, 16.899], [-2.186, 7.028, 16.952], [-7.96, 16.474, 16.917], [-7.197, 13.899, 16.878], [-6.291, 11.309, 16.854], [-5.514, 8.757, 16.869], [-11.355, 18.31, 16.925], [-10.506, 15.674, 16.92], [-9.714, 13.119, 16.866], [-8.81, 10.509, 16.957], [-13.774, 17.346, 16.911], [-12.971, 14.798, 16.87], [-12.177, 12.251, 16.838], [-5.514, 13.066, 18.953], [-4.685, 10.481, 18.953], [-3.856, 7.897, 18.953], [-3.027, 13.928, 18.953], [-8.83, 14.789, 18.953], [-8.001, 12.205, 18.953], [-7.172, 9.62, 18.953], [-6.343, 15.651, 18.953], [-12.147, 16.513, 18.953], [-11.318, 13.928, 18.953], [-10.489, 11.343, 18.953], [-9.66, 17.374, 18.953], [-2.198, 11.343, 18.953], [-13.805, 13.066, 18.953], [-12.976, 19.098, 18.953], [-4.685, 14.789, 20.899], [-3.856, 12.205, 20.899], [-3.027, 9.62, 20.899], [-2.198, 7.035, 20.899], [-8.001, 16.513, 20.899], [-7.172, 13.928, 20.899], [-6.343, 11.343, 20.899], [-5.514, 8.758, 20.899], [-11.318, 18.236, 20.899], [-10.489, 15.651, 20.899], [-9.66, 13.066, 20.899], [-8.83, 10.481, 20.899], [-13.805, 17.374, 20.899], [-12.976, 14.789, 20.899], [-12.147, 12.205, 20.899]]}, "structure_relaxed_by_DFT": {"cell_angstrom": [[0.0, 8.616, 0.0], [-12.436, 4.308, 0.0], [0.0, 0.0, 26.399]], "elements": ["Ga", "Ga", "Ga", "Ga", "Ga", "O", "O", "O", "O", "O", "O", "O", "O", "O", "O", "O", "O", "O", "O", "O", "Ga", "Ga", "Ga", "Ga", "Ga", "Ga", "Ga", "Ga", "Ga", "Ga", "O", "O", "O", "O", "O", "O", "O", "O", "O", "O", "O", "O", "O", "O", "O", "Ga", "Ga", "Ga", "Ga", "Ga", "Ga", "Ga", "Ga", "Ga", "Ga", "O", "O", "O", "O", "O", "O", "O", "O", "O", "O", "O", "O", "O", "O", "O", "Ga", "Ga", "Ga", "Ga", "Ga", "Ga", "Ga", "Ga", "Ga", "Ga", "O", "O", "O", "O", "O", "O", "O", "O", "O", "O", "O", "O", "O", "O", "O", "Ga", "Ga", "Ga", "Ga", "Ga", "Pd", "Pd", "Pd", "Pd", "Pd", "Pd", "Pd", "Pd", "Pd", "Pd", "Pd", "Pd", "Pd", "Pd", "Pd", "Pd", "Pd", "Pd", "Pd", "Pd", "Pd", "Pd", "Pd", "Pd", "Pd", "Pd", "Pd", "Pd", "Pd", "Pd", "Pd", "Pd", "Pd", "Pd", "Pd", "Pd", "Pd", "Pd", "Pd", "Pd", "Pd", "Pd", "Pd", "Pd", "Pd", "Pd", "Pd", "Pd", "Pd", "Pd", "Pd", "Pd", "Pd", "Pd", "Pd", "Pd", "Pd", "Pd", "Pd", "Pd"], "positions_angstrom": [[-7.464, 7.177, 5.5], [-9.951, 11.486, 5.5], [-0.002, 2.869, 5.5], [-2.49, 7.177, 5.5], [-4.977, 2.869, 5.5], [-3.426, 5.679, 5.609], [-5.914, 9.987, 5.609], [-8.401, 5.679, 5.609], [-10.888, 9.987, 5.609], [-0.939, 1.371, 5.609], [-5.697, 7.116, 5.609], [-8.185, 11.424, 5.609], [-10.672, 7.116, 5.609], [-0.723, 7.116, 5.609], [-3.21, 2.808, 5.609], [-5.806, 4.431, 5.609], [-8.293, 8.739, 5.609], [-10.78, 4.431, 5.609], [-0.831, 4.431, 5.609], [-3.319, 8.739, 5.609], [-7.464, 4.306, 6.5], [-9.951, 8.614, 6.5], [-0.002, 8.614, 6.5], [-2.489, 4.306, 6.5], [-4.976, 8.614, 6.5], [-4.976, 5.742, 6.855], [-7.463, 10.05, 6.855], [-9.951, 5.742, 6.855], [-0.002, 5.742, 6.855], [-2.489, 1.434, 6.855], [-4.027, 4.309, 7.846], [-6.514, 8.617, 7.846], [-9.001, 4.309, 7.846], [-11.489, 8.617, 7.846], [-1.54, 8.617, 7.846], [-9.182, 7.281, 7.846], [-11.67, 11.589, 7.846], [-1.72, 2.973, 7.846], [-4.208, 7.281, 7.846], [-6.695, 2.973, 7.846], [-6.692, 5.638, 7.846], [-9.179, 9.946, 7.846], [-11.666, 5.638, 7.846], [-1.717, 5.638, 7.846], [-4.205, 9.946, 7.846], [-7.462, 7.18, 8.686], [-9.949, 11.488, 8.686], [0.0, 2.872, 8.686], [-2.487, 7.18, 8.686], [-4.974, 2.872, 8.686], [-7.46, 4.314, 9.259], [-9.95, 8.611, 9.257], [-0.007, 0.0, 9.263], [-2.49, 4.307, 9.265], [-4.969, 8.619, 9.266], [-5.928, 7.187, 10.11], [-8.426, 11.476, 10.058], [-10.895, 7.17, 10.124], [-0.946, 7.172, 10.116], [-3.444, 2.869, 10.115], [-8.226, 8.508, 10.109], [-10.725, 4.195, 10.098], [-0.762, 4.195, 10.113], [-3.239, 8.524, 10.103], [-5.734, 4.225, 10.094], [-8.229, 5.866, 10.098], [-10.738, 10.142, 10.108], [-0.782, 1.548, 10.113], [-3.252, 5.854, 10.114], [-5.748, 10.165, 10.089], [-4.978, 5.762, 11.079], [-7.464, 10.071, 11.043], [-9.94, 5.726, 11.06], [0.0, 5.728, 11.064], [-2.505, 1.441, 11.089], [-7.464, 7.2, 11.43], [-9.931, 11.485, 11.41], [-0.016, 2.841, 11.437], [-2.482, 7.191, 11.436], [-4.994, 2.883, 11.423], [-6.526, 5.853, 12.364], [-9.012, 10.098, 12.282], [-11.501, 5.776, 12.337], [-1.525, 5.815, 12.35], [-4.077, 1.507, 12.355], [-4.293, 4.38, 12.352], [-6.754, 8.705, 12.365], [-9.206, 4.371, 12.272], [-11.734, 8.623, 12.388], [-1.746, 8.685, 12.342], [-4.14, 7.084, 12.311], [-6.662, 2.771, 12.275], [-9.108, 7.03, 12.381], [-11.567, 11.322, 12.369], [-1.69, 2.77, 12.351], [-7.454, 4.335, 12.785], [-9.945, 8.616, 12.734], [0.027, 8.566, 12.79], [-2.523, 4.345, 12.799], [-4.995, 8.609, 12.846], [-5.474, 13.026, 14.719], [-4.65, 10.437, 14.748], [-3.856, 7.823, 14.911], [-3.023, 13.915, 15.008], [-8.844, 14.823, 14.653], [-8.02, 12.185, 15.0], [-7.192, 9.614, 14.638], [-6.348, 15.597, 14.765], [-12.11, 16.606, 14.719], [-11.315, 13.983, 14.793], [-10.495, 11.319, 14.752], [-9.634, 17.391, 15.088], [-2.149, 11.335, 14.757], [-13.854, 13.06, 14.821], [-13.026, 19.121, 14.678], [-4.721, 14.768, 16.897], [-3.835, 12.16, 16.856], [-3.03, 9.611, 16.866], [-2.169, 7.022, 16.902], [-7.956, 16.461, 16.868], [-7.176, 13.908, 16.834], [-6.292, 11.305, 16.819], [-5.526, 8.755, 16.822], [-11.362, 18.294, 16.866], [-10.504, 15.647, 16.877], [-9.693, 13.1, 16.848], [-8.81, 10.49, 16.907], [-13.77, 17.338, 16.86], [-12.977, 14.79, 16.836], [-12.154, 12.223, 16.806], [-5.512, 13.058, 18.891], [-4.683, 10.473, 18.891], [-3.854, 7.888, 18.891], [-3.025, 13.92, 18.891], [-8.829, 14.781, 18.891], [-8.0, 12.196, 18.891], [-7.17, 9.612, 18.891], [-6.341, 15.643, 18.891], [-12.145, 16.504, 18.891], [-11.316, 13.92, 18.891], [-10.487, 11.335, 18.891], [-9.658, 17.366, 18.891], [-2.196, 11.335, 18.891], [-13.803, 13.058, 18.891], [-12.974, 19.089, 18.891], [-4.683, 14.781, 20.836], [-3.854, 12.196, 20.836], [-3.025, 9.612, 20.836], [-2.196, 7.027, 20.836], [-8.0, 16.504, 20.836], [-7.17, 13.92, 20.836], [-6.341, 11.335, 20.836], [-5.512, 8.75, 20.836], [-11.316, 18.228, 20.836], [-10.487, 15.643, 20.836], [-9.658, 13.058, 20.836], [-8.829, 10.473, 20.836], [-13.803, 17.366, 20.836], [-12.974, 14.781, 20.836], [-12.145, 12.196, 20.836]]}, "notes_on_the_results": {"warnings": ["The ceramic's top, from which the height is taken, is at its highest Ga, and 0.41 Å above the bare face's. Of the atoms in its outer 1 Å, 5 of 10 Ga have risen by 0.30 to 0.41 Å. The rest have kept their heights within 0.1 Å."]}, "run_times": ["search of a film's placings with PET-MAD (160 atoms): 49 s on 16 vCPUs (Intel Xeon).", "r²SCAN+rVV10 relaxation of a slab, 5 runs (60 to 160 atoms): 44 to 608 s each on 16 vCPUs (AMD EPYC, Intel Xeon).", "r²SCAN+rVV10 levels of a slab (160 atoms): 113 s on 16 vCPUs (AMD EPYC)."]}